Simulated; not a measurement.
{"formula": "Na5Dy4Si4O16F", "space_group": "I-4", "property": "effective masses", "method": {"name": "r²SCAN without spin–orbit coupling or phonons, as the bare bands' conductivity masses, averaged over each edge's carriers at 300 K", "program": "Our DFT code and BoltzTraP2 26.3.1"}, "notes": ["A carrier's mass is the harmonic mean over directions.", "The distance to the next band is the least at one k-point, among the states within 0.1 eV of the edge.", "Real 4f levels, which are left out, can lie within the gap, and then take the place of a band edge.", "Coordinates of k are in the reciprocal axes of the conventional cell.", "The remaining notes are on the crystal's structure and ground state.", "Dy is calculated as trivalent, with its 4f electrons held in the core, so their moment and levels are left out. Its PAW file is pslibrary's, regenerated with an added f projector that was set by agreement with VASP.", "The gap in r²SCAN is usually too narrow, but the 4f levels that are left out, above all Pr's and Tb's, can really lie inside a wide gap, and make the real one narrower still."], "caution": "Some of these results are doubtful; see the notes after them.", "structure": {"cell": {"a": 11.538, "c": 5.396}, "sites": [["Na", "2a", 0, 0, 0], ["Na", "8g", 0.0891, 0.3946, 0.4897], ["Dy", "8g", 0.1155, 0.8179, 0.4759], ["Si", "8g", 0.1039, 0.247, 0.9888], ["O", "8g", 0.0336, 0.2071, 0.7414], ["O", "8g", 0.0488, 0.1853, 0.2322], ["O", "8g", 0.1097, 0.3873, 0.0179], ["O", "8g", 0.2034, 0.7636, 0.0676], ["F", "2b", 0, 0, 0.5]], "relaxed_in": "r²SCAN", "starting_structure": "a calculated one from the Materials Project"}, "values": {"electron_mass_mₑ": 0.51, "electron_masses_by_direction_mₑ": {"in the ab plane": 0.5, "along c": 0.54}, "electron_density_of_states_mass_mₑ": 0.51, "effective_density_of_conduction_states_at_300_K_per_cm3": 9e+18, "conduction_bottom_at": "Γ", "distance_to_the_next_conduction_band_eV": 1.05, "hole_mass_mₑ": 9.3, "hole_masses_by_direction_mₑ": {"in the ab plane": 19, "along c": 4.6}, "hole_density_of_states_mass_mₑ": 12, "effective_density_of_valence_states_at_300_K_per_cm3": 1e+21, "valence_top_at": "near k = (0, 0, 0.18)", "distance_to_the_next_valence_band_eV": 0.0}, "ground_state": {"method": "r²SCAN", "program": "our DFT code", "energy_above_hull_meV_per_atom": 0, "magnetic_order_without_4f_moments": "none"}, "notes_on_the_results": {"on_the_method": {"known_error": "We have no test on bands as narrow as its holes', whose masses depend strongly on the functional, and whose real carriers often hop as small polarons."}}, "run_times": {"this_property": ["Our DFT code, r²SCAN single point with band energies, 5 runs (30 atoms, 24 k-points): from 12 s (bands at 28 k-points) to 91 s (bands at 320 k-points) on 16 vCPUs (AMD EPYC), summing to 4.1 min.", "Our DFT code, r²SCAN single point with band energies (30 atoms, 24 k-points, bands at 1 k-point): 16 s on 4 vCPUs (AMD EPYC).", "BoltzTraP2, band interpolation and Boltzmann transport (30 atoms, 9 bands, 278 irreducible k-points): 4 s on 4 vCPUs (Intel Xeon).", "Together these used 67 vCPU-minutes."]}}